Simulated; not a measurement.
{"formula": "Ba2LaAg5S6", "space_group": "C2/m", "property": "doping limits", "method": {"name": "r²SCAN supercells of the charged native defects, at one k-point, corrected for their size, and set against HSE06's band edges", "program": "VASP 6.6.1, with our DFT code for the band edges and the permittivity, and pydefect 0.10.1 for the correction", "known_error": "Where two crystals' limits differed by 0.75 eV or more, the one with the lower value had reached the higher measured carrier density in 26 of 26 p-type pairs, mostly against three oxides, and 36 of 47 n-type ones, and in wide gaps the limits can be too hopeful by 0.7 eV or more."}, "notes": ["The limits are from vacancies of Ag, Ba, La and S; interstitial Ag, Ba, La and S; the antisites S on Ag, S on Ba, S on La, Ag on S, Ba on S, Ba on Ag, La on S, La on Ag, La on Ba, Ag on Ba, Ag on La and Ba on La. Net charges are in brackets, with any spin. With its electrons paired, each is taken at its usual charges, or, if it has none, at growing charges of both signs, up to one that is too great for it, and beyond 4 only as far as its ions' full charges lead. Unpaired electrons are tried where one of those states has a level for them. A listed state needn't be the defect's stable one anywhere in the gap, and at a high charge may include carriers that the host traps beside it. The supercell has 56 atoms, and its images lie 9.5 Å apart. There, at one mean-value k-point, away from Γ, VASP relaxed 156 defect structures with PBEsol, and then, with r²SCAN, each defect's best at each charge that it held. A relaxation stops, often at its first step in the second functional, once it is predicted to gain under 4 meV more in the first or 8 meV in the second, and that gain is counted. One that runs out of steps may have up to 50 meV left. The size correction (after Kumagai and Oba) uses a static permittivity of 13.2 to 14.9 by axis.", "A limit is the Fermi level at which the first of these native defects costs nothing, and says nothing of whether a dopant dissolves or is shallow.", "The remaining notes are on the crystal's structure and ground state.", "r²SCAN puts Cu's and Ag's filled d levels too high, so such a compound's gap is typically 0.6 to 1.1 eV too narrow, and can close."], "structure": {"cell": {"a": 14.033, "b": 4.266, "c": 11.261, "beta": 94.75}, "sites": [["Ag", "2a", 0, 0, 0], ["Ag", "4i", 0.0195, 0, 0.2533], ["Ag", "4i", 0.3563, 0, 0.0358], ["Ba", "4i", 0.251, 0, 0.709], ["La", "2d", 0, 0.5, 0.5], ["S", "4i", 0.1322, 0, 0.4477], ["S", "4i", 0.1581, 0, 0.0996], ["S", "4i", 0.414, 0, 0.2574]], "relaxed_in": "r²SCAN", "starting_structure": "a measured one from the Crystallography Open Database"}, "values": {"host_band_gap_eV": 2.25, "p_type_limit_above_valence_band_eV": null, "n_type_limit_below_conduction_band_eV": 0.77, "growth_for_these_limits": "the best for each doping"}, "ground_state": {"method": "r²SCAN", "program": "our DFT code", "energy_above_hull_meV_per_atom": 0, "magnetic_order": "none"}, "notes_on_the_results": {"notes": ["Aligned by the mean electrostatic potential, HSE06's valence-band top lies 0.47 eV below r²SCAN's, and its conduction-band bottom 0.10 eV above r²SCAN's, whose gap is 1.68 eV with the supercell's settings. The chemical potentials are bounded by the crystal's competing phases, calculated in our DFT code with r²SCAN at 0 K. Any lower form of its own formula is ignored.", "p-type limit: not settled, since the whole cell rearranged around one form of the S vacancy (2+) and one form of La on Ag (2+), which might pin first. The structures that did settle put it at 0.10 eV or more, counted from the valence-band top into the gap. With the Fermi level at that value, interstitial Ag (+) costs nothing. This is with chemical potentials, counted from the elements at 0 K, of −0.23 eV for Ag, −4.90 eV for Ba, −6.30 eV for La and −0.07 eV for S, in equilibrium with solid BaLaAgS₃ from OQMD, solid BaS₃ from the Materials Project and solid LaS₂ from the Materials Project. The limit depends on how stable solid BaLaAgS₃ really is, for which only a predicted structure was used.", "In that growth, with the Fermi level at the valence-band top, the formation energies, in the order in which the donors would pin it, are −0.10 eV for interstitial Ag (+), −0.07 eV for La on Ba (+), 0.36 eV for interstitial Ba (2+), 0.45 eV for La on Ag (2+), 0.32 eV for Ba on Ag (+), 1.52 eV for Ag on S (3+), 1.14 eV for the S vacancy (2+), 1.22 eV for S on Ag (2+, spin 1/2), 2.97 eV for Ba on S (4+), 0.89 eV for S on Ag (+, spin 1), 1.85 eV for Ag on S (2+, spin 1/2), 3.32 eV for Ba on S (3+, spin 1/2), 2.33 eV for S on Ba (2+), 2.36 eV for interstitial La (2+, spin 1/2), 3.85 eV for La on S (3+), 1.55 eV for Ag on S (+), 1.72 eV for S on La (+), 3.72 eV for Ba on S (2+), 2.09 eV for S on Ba (+, spin 1/2), 2.15 eV for the S vacancy (+, spin 1/2), 2.46 eV for interstitial Ba (+, spin 1/2), 5.01 eV for La on S (2+, spin 1/2) and 5.48 eV for Ba on S (+, spin 1/2). Where a defect costs more at a greater charge, by these energies it never takes that charge with the Fermi level in the gap. For interstitial La (3+), a lower form of Ba on S (4+), La on S (+) and La on S (5+) there is only a rough estimate from PBEsol, by which each would pin the Fermi level later. Interstitial Ag (+) has 3 S at 2.48 to 2.76 Å and 6 Ag at 2.76 to 2.90 Å.", "n-type limit: 0.77 eV, counted from the conduction-band bottom into the gap. With the Fermi level there, the Ag vacancy (−) and Ba on La (−) cost nothing. This is in the growth that favours n-type doping most, with chemical potentials, counted from the elements at 0 K, of 0.00 eV for Ag, −4.33 eV for Ba, −5.63 eV for La and −0.57 eV for S, in equilibrium with elemental Ag and solid BaLaAgS₃ from OQMD.", "In that growth, with the Fermi level at the conduction-band bottom, the formation energies, in the order in which the acceptors would pin it, are −0.77 eV for the Ag vacancy (−), −0.77 eV for Ba on La (−), −1.31 eV for Ag on La (2−), −1.16 eV for the Ba vacancy (2−), −1.71 eV for the La vacancy (3−), −0.64 eV for S on La (3−), −0.18 eV for Ag on Ba (−), −0.17 eV for S on Ba (4−), 0.22 eV for S on Ba (3−, spin 1/2), 0.34 eV for S on Ba (2−), 0.48 eV for S on La (2−, spin 1/2), 1.32 eV for interstitial S (2−), 1.78 eV for the S vacancy (2−), 3.89 eV for Ag on S (3−), 1.69 eV for the S vacancy (−, spin 1/2), 3.42 eV for Ag on S (2−, spin 1/2), 1.82 eV for S on La (−), 1.94 eV for interstitial S (−, spin 1/2), 2.12 eV for S on Ba (−, spin 1/2), 2.40 eV for Ag on S (−), 8.98 eV for La on S (2−, spin 1/2) and 8.69 eV for La on S (−). Where a defect costs more at a greater charge, by these energies it never takes that charge with the Fermi level in the gap. For S on La (5−), a lower form of Ag on S (3−), Ba on S (2−), Ba on S (4−), a lower form of La on S (−) and La on S (3−) there is only a rough estimate from PBEsol, by which each would pin the Fermi level later. Around the Ag vacancy (−), its 4 nearest S (at first 2.56 to 2.93 Å away) move about 0.05 Å outwards, and its 2 nearest Ag (at first 2.98 Å away) move about 0.05 Å inwards.", "S on Ag (3+), S on Ba (4+), S on Ba (3+), S on La (3+) and S on La (2+) are left out, since each doesn't hold that charge here, and takes electrons from the valence band or from distant atoms. Whether a defect holds a charge was tested only in PBEsol or r²SCAN, so a state that is left out might be held with the Fermi level between r²SCAN's band edge and HSE06's. One of the runs for La on S (5+) gave no usable energy, so a cheaper form may have been missed. A hole or an electron in a wide orbital that is made of a band's own states is taken to move with that band's edge from r²SCAN to HSE06. The formation energies above include that change, which is 0.10 eV for interstitial Ba (+, spin 1/2), 0.47 eV for S on Ag (2+, spin 1/2), 0.95 eV for S on Ba (2+), 0.47 eV for S on Ba (+, spin 1/2), 0.47 eV for S on Ba (−, spin 1/2) and 0.10 eV for La on S (2−, spin 1/2)."]}, "run_times": {"this_property": ["Our DFT code, r²SCAN single point (14 atoms, 36 k-points): 9 s on 4 vCPUs (AMD EPYC 9R45).", "Our DFT code, HSE06 single point with band energies (14 atoms, 36 k-points, bands at 2 k-points): 2.4 min on 16 vCPUs (AMD EPYC).", "Our DFT code, r²SCAN single point with band energies (14 atoms, 60 k-points, bands at 4 k-points): 10 s on 4 vCPUs (AMD EPYC).", "Our DFT code, r²SCAN DFPT Γ-point phonons, permittivity and Born charges with their ground state (14 atoms, 60 k-points, further k-points of its own for the field's response): 69 s on 16 vCPUs (AMD EPYC).", "pydefect, finite-size charge corrections, 203 runs: 2 to 4 s each on 4 vCPUs, summing to 7.3 min.", "Its runs, timed or not, include those on the perfect crystal, and any on an element, but not those behind its hull of competing phases."]}}